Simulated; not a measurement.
{"what": "The passage of one Au atom through monolayer 1H-MoS₂ with O in place of one S of the upper face.", "series": ["Metals through monolayer 1H-MoS₂ with O in place of one S of the upper face (the metal changes)", "Au through openings in monolayer 1H-MoS₂ (the opening changes)", "Au through sheets with O in place of one chalcogen of the upper face (the sheet changes)"], "method": "Plane-wave PAW DFT in our DFT code, with a smooth cutoff about 540 eV, Gaussian smearing of 0.01 eV, a dipole correction and a search for lower electronic states at each minimum and top. Structures, and every value that names no other method, are from r²SCAN+rVV10 on Γ alone, at its own lattice constant. The values of HSE06+rVV10, rev-vdW-DF2, RPBE are single points at those structures, and not their own minima or saddles. HSE06's rVV10 has our DFT code's own fitted damping. RPBE has no dispersion. Each value under energies includes the change that r²SCAN+rVV10 gave on a Γ-centred 3×3 k-mesh. The periodic cell is neutral, with one guest, and the sheet free-standing, with no substrate, metal film or field. Energies are static, with no zero-point or thermal terms, and with collinear spin and no spin–orbit coupling.", "search": "The learned potential PET-MAD-S 1.6 proposed the structures: it dropped the atom on up to ten spots of each face (or of one, where they're alike) and put it at 16 random places in the sheet, all within 2.4 Å of the defect's middle, and relaxed 14 ways through, of which 3 had their minima relaxed in DFT. The minima and tops given here were then relaxed in r²SCAN+rVV10, with every atom free and the cell fixed, the tops by a climbing elastic band. The atom was also dropped into the widest channel in r²SCAN+rVV10 itself. The path is the lowest over all those hops, which may be joined through copies by symmetry. Hops that looked far lower than the highest weren't climbed. No path was tried on which the atom stays behind in place of one of the sheet's, so a lower route may exist. The landings and the path were chosen on the coarser k-mesh. In choosing the deepest minimum, two more within 0.15 eV of the lowest were also compared on the finer one.", "lab_check": "The barriers are unchecked, as we found no measured one for a metal's passage through a known opening. Against related measurements, mostly on supported sheets or bulk crystals, r²SCAN+rVV10 missed two of our marks. Taking a top under the free atom's energy plus 0.3 eV as passable, it gave 4 of 5 reported outcomes (3 of them inferred with DFT's help), but not the only one that was blocked, Au at bilayer silica. For K on graphene it gave a binding 46% (0.46 eV) stronger, and a height just over 7% lower, than those on graphite, against marks of 25% and 7%. It met our marks on 6 bond lengths in graphene's holes (1.2% off on average; 4 are EXAFS fits of N-doped carbon powders) and on adatoms' sites and magnetism (5 of 6 right, but not Co's site).", "known_errors": "The search can miss a lower path or minimum. A second one, with other random starts and twice the effort, moved 5 of 58 random cases' barriers by over 0.1 eV: one down by 0.4 eV (53%), and four up by 8 to 14%. Another learned potential led DFT to a barrier over 0.1 eV lower in 2 of 27 (by 4 to 5%), and to such a deeper minimum in 1 of 28 (by 7% of its binding). Cells about twice as large moved 10 barriers by 0.05 eV on average (1.5% of their mean, but 45% of the smallest), and their binding energies by up to 7%, though the cases that depend most on the k-mesh weren't among them. In 4 cases VASP, on the same structures, differed by up to 0.02 eV in the barrier (at most 8%) and up to 0.13 eV in the binding energy (29% of that one).", "definitions": "A minimum counts if the guest has pulled none of the sheet's atoms from its place and lies within 3.2 Å of the defect's axis, or else only where no other was found. A landing is the lowest such one that an atom dropped from that side relaxed into, which can lie within the sheet, or at which the proposed paths stopped at over 2.1 Å from the middle on that side, if the way from there has the same top. A barrier is the path's top over that landing, so it leaves out the energy to get away again afterwards. The binding energy is the free atom's and the empty sheet's, less that of the deepest minimum that counts, which needn't lie on the path. A height is over the sheet's middle plane, as that lies about the atom. The solid metal is fcc Au.", "empty_sheet": {"cell": "Mo27S53O1", "unstrained_lattice_constant_A": 3.172, "faces_are_alike": false, "widest_straight_channel_radius_to_the_nuclei_A": 1.78, "cell_moment_muB": {"r²SCAN+rVV10": 0.0, "HSE06+rVV10": 0.0, "rev-vdW-DF2": 0.0, "RPBE": 0.0}, "highest_filled_and_lowest_empty_level_from_the_upper_vacuum_eV": {"r²SCAN+rVV10": [-6.13, -4.46], "HSE06+rVV10": [-6.46, -4.34]}, "about": "This is the lowest form that was found from starts near the plain cut. One whose atoms have hopped to other sites could be lower.", "largest_move_as_the_opening_relaxed_A": 0.18}, "free_atom_moment_muB": {"r²SCAN+rVV10": 1.0, "HSE06+rVV10": 1.0, "rev-vdW-DF2": 1.0, "RPBE": 1.0}, "energies": {"barrier_from_above_eV": {"r²SCAN+rVV10": 5.74, "HSE06+rVV10": 5.25, "rev-vdW-DF2": 5.83, "RPBE": 6.45}, "barrier_from_below_eV": {"r²SCAN+rVV10": 5.81, "HSE06+rVV10": 5.28, "rev-vdW-DF2": 5.88, "RPBE": 6.58}, "binding_energy_eV": {"r²SCAN+rVV10": 1.04, "HSE06+rVV10": 0.8, "rev-vdW-DF2": 0.9, "RPBE": 0.32}, "top_over_the_free_atom_eV": {"r²SCAN+rVV10": 4.77, "HSE06+rVV10": 4.48, "rev-vdW-DF2": 4.98, "RPBE": 6.26}, "deepest_minimum_over_the_solid_metal_eV": {"r²SCAN+rVV10": 2.78}, "top_over_the_solid_metal_eV": {"r²SCAN+rVV10": 8.58}, "deepest_minimum_over_an_adatom_on_the_perfect_sheet_eV": {"r²SCAN+rVV10": 0.0, "HSE06+rVV10": 0.0, "rev-vdW-DF2": 0.0, "RPBE": 0.01}, "top_over_an_adatom_on_the_perfect_sheet_eV": {"r²SCAN+rVV10": 5.81, "HSE06+rVV10": 5.28, "rev-vdW-DF2": 5.88, "RPBE": 6.59}}, "agreement": {"barrier_from_above": "The 4 functionals span 1.20 eV (21% of r²SCAN+rVV10's value), and agree on the sign.", "binding_energy": "The 4 functionals span 0.72 eV (69% of r²SCAN+rVV10's value), and agree on the sign.", "top_over_the_free_atom": "The 4 functionals span 1.78 eV (37% of r²SCAN+rVV10's value), and agree on the sign."}, "rates": {"about": "log₁₀ of the passages a second of an atom at the upper landing, by Arrhenius's law with an assumed, and not calculated, attempt frequency of 10¹³ per second. It leaves out getting away on the far side, and the atom's leaving by easier ways.", "at_100_C": {"r²SCAN+rVV10": -64.5, "HSE06+rVV10": -57.9, "rev-vdW-DF2": -65.7, "RPBE": -74.1, "spread_in_decades": 16.2}, "at_400_C": {"r²SCAN+rVV10": -30.0, "HSE06+rVV10": -26.3, "rev-vdW-DF2": -30.6, "RPBE": -35.3, "spread_in_decades": 9.0}}, "landing_from_above": {"height_A": 3.48, "nearest_neighbours_A": {"S": [2.55, 2.55]}, "guest_hirshfeld_moment_muB": 0.56, "guest_bader_charge_e": 0.05, "largest_move_of_a_sheet_atom_A": 0.02, "cell_moment_muB": {"r²SCAN+rVV10": 1.0, "HSE06+rVV10": 1.0, "rev-vdW-DF2": 1.0, "RPBE": 1.0}, "highest_filled_and_lowest_empty_level_from_the_upper_vacuum_eV": {"r²SCAN+rVV10": [-5.32, -4.75], "HSE06+rVV10": [-5.32, -4.46]}}, "landing_from_below": {"height_A": -3.83, "nearest_neighbours_A": {"S": [2.31]}, "guest_hirshfeld_moment_muB": 0.65, "guest_bader_charge_e": -0.06, "largest_move_of_a_sheet_atom_A": 0.03, "cell_moment_muB": {"r²SCAN+rVV10": 1.0, "HSE06+rVV10": 1.0, "rev-vdW-DF2": 1.0, "RPBE": 1.0}, "highest_filled_and_lowest_empty_level_from_the_upper_vacuum_eV": {"r²SCAN+rVV10": [-5.21, -4.47], "HSE06+rVV10": [-5.21, -4.35]}}, "top_of_the_path": {"height_A": -0.1, "nearest_neighbours_A": {"S": [2.33, 2.39], "Mo": [2.44, 2.63, 2.77, 3.02]}, "guest_hirshfeld_moment_muB": 0.07, "guest_bader_charge_e": -0.15, "sheet_bonds_opened": ["Mo–S from 2.41 to 4.30 Å", "Mo–S from 2.40 to 4.37 Å"], "sheet_bonds_made": ["Mo–S from 3.91 to 2.50 Å", "Mo–S from 3.93 to 2.49 Å"], "largest_move_of_a_sheet_atom_A": 1.53, "cell_moment_muB": {"r²SCAN+rVV10": 1.0, "HSE06+rVV10": 1.0, "rev-vdW-DF2": 1.0, "RPBE": 1.0}, "highest_filled_and_lowest_empty_level_from_the_upper_vacuum_eV": {"r²SCAN+rVV10": [-5.49, -5.02], "HSE06+rVV10": [-5.81, -4.89]}, "energy_of_bending_the_sheet_alone_eV": 7.59}, "path": {"about": "From above to below, in r²SCAN+rVV10, without the finer mesh. Energies count from the landing from above, and the images' include the smearing's entropy.", "steps": [{"minimum_eV": 0.0, "height_A": 3.48, "nearest_neighbours_A": {"S": [2.55, 2.55]}}, {"hop": "not climbed, as it looked far lower than the highest"}, {"minimum_eV": -0.07, "height_A": 3.78, "nearest_neighbours_A": {"S": [2.32]}}, {"hop": "climbed", "top_eV": 5.69, "images_height_A": [3.78, 3.54, 2.32, 1.11, -0.1, -1.45, -2.7, -3.57, -3.84], "images_eV": [-0.07, 0.02, 1.55, 4.87, 5.69, 4.69, 1.36, 0.01, -0.07], "images_cell_moment_muB": [1.0, 1.0, 1.0, 1.0, 1.0, 1.0, 1.0, 1.0, 1.0]}, {"minimum_eV": -0.07, "height_A": -3.84, "nearest_neighbours_A": {"S": [2.3]}}, {"hop": "not climbed, as it looked far lower than the highest"}, {"minimum_eV": -0.07, "height_A": -3.83, "nearest_neighbours_A": {"S": [2.31]}}], "crosses_this_far_from_the_axis_A": 2.6, "higher_paths_tops_eV": [6.05, 6.3]}, "structures": {"about": "Cartesian positions in Å, from r²SCAN+rVV10, of the guest and of 24 of the sheet's atoms about its way.", "cell": [[14.276, 8.242, 0.0], [-14.276, 8.242, 0.0], [0.0, 0.0, 17.0]], "empty": ["Mo 3.16 -1.82 -0.02", "Mo 1.52 0.88 -0.08", "S 3.10 0.01 1.53", "S 3.17 0.01 -1.58", "Mo -1.52 0.88 -0.08", "O 0.00 0.00 1.00", "S 0.00 0.00 -1.73", "S -1.55 2.68 1.53", "S -1.60 2.74 -1.58", "S 1.55 2.68 1.53", "S 1.60 2.74 -1.58", "Mo -1.57 -4.56 0.00", "S 0.00 -5.48 1.57", "S 0.00 -5.50 -1.55", "Mo -3.16 -1.82 -0.02", "S -1.54 -2.68 1.53", "S -1.57 -2.75 -1.58", "Mo 1.57 -4.56 0.00", "Mo 0.00 -1.75 -0.08", "S 1.54 -2.68 1.53", "S 1.57 -2.75 -1.58", "S -4.73 -2.73 1.56", "S -3.10 0.01 1.53", "S -3.17 0.01 -1.58"], "landing_from_above": ["Au -1.68 -0.98 3.44", "Mo 3.15 -1.82 -0.02", "Mo 1.52 0.88 -0.08", "S 3.10 0.01 1.53", "S 3.17 0.01 -1.58", "Mo -1.52 0.88 -0.08", "O 0.00 0.00 1.00", "S 0.00 0.00 -1.73", "S -1.55 2.68 1.53", "S -1.60 2.74 -1.58", "S 1.55 2.68 1.53", "S 1.60 2.74 -1.58", "Mo -1.57 -4.57 -0.01", "S 0.00 -5.48 1.56", "S 0.00 -5.50 -1.55", "Mo -3.15 -1.82 -0.02", "S -1.54 -2.67 1.54", "S -1.58 -2.75 -1.58", "Mo 1.57 -4.56 0.00", "Mo 0.00 -1.75 -0.08", "S 1.54 -2.68 1.53", "S 1.57 -2.75 -1.58", "S -4.73 -2.73 1.56", "S -3.08 0.01 1.54", "S -3.17 0.01 -1.58"], "landing_from_below": ["Au -1.41 -2.87 -3.85", "Mo 3.16 -1.82 -0.02", "Mo 1.52 0.88 -0.08", "S 3.10 0.01 1.53", "S 3.17 0.01 -1.58", "Mo -1.52 0.88 -0.08", "O 0.00 0.00 1.00", "S 0.00 0.00 -1.73", "S -1.55 2.68 1.53", "S -1.60 2.74 -1.58", "S 1.55 2.68 1.53", "S 1.60 2.74 -1.58", "Mo -1.57 -4.57 0.01", "S 0.00 -5.48 1.57", "S 0.00 -5.50 -1.55", "Mo -3.16 -1.82 -0.02", "S -1.54 -2.68 1.53", "S -1.57 -2.75 -1.55", "Mo 1.57 -4.56 0.00", "Mo 0.01 -1.75 -0.07", "S 1.55 -2.68 1.53", "S 1.58 -2.75 -1.58", "S -4.74 -2.73 1.56", "S -3.10 0.01 1.53", "S -3.17 0.01 -1.58"], "top_of_the_path": ["Au -0.56 -2.52 -0.16", "Mo 3.47 -2.04 0.00", "Mo 1.58 1.47 -0.15", "S 3.00 -0.01 1.44", "S 3.10 -0.02 -1.56", "Mo -1.42 0.94 -0.09", "O 0.20 0.44 0.99", "S 0.16 0.38 -1.82", "S -1.51 2.73 1.50", "S -1.58 2.80 -1.58", "S 1.57 3.01 1.59", "S 1.63 3.15 -1.73", "Mo -1.87 -4.80 -0.01", "S -0.08 -5.49 1.53", "S -0.07 -5.52 -1.52", "Mo -3.27 -1.98 -0.03", "S -1.97 -3.08 1.69", "S -2.08 -3.15 -1.81", "Mo 1.61 -4.62 0.01", "Mo 1.26 -0.90 -0.13", "S 1.67 -2.69 1.53", "S 1.76 -2.77 -1.60", "S -4.86 -2.82 1.56", "S -2.98 -0.10 1.48", "S -3.08 -0.09 -1.56"]}, "run_times": ["relaxation with r²SCAN+rVV10 in our DFT code (3 atoms): 6 s on 8 vCPUs (AMD EPYC).", "starting structures, relaxed by the learned potential PET-MAD-S 1.6 (81 atoms): 47 s on 4 vCPUs (AMD EPYC).", "r²SCAN+rVV10 relaxations in our DFT code, with searches for lower electronic states, 14 runs (81 to 82 atoms): 110 to 277 s each on 16 vCPUs (AMD EPYC, Intel Xeon).", "a search for resting places and paths, by the learned potential PET-MAD-S 1.6 (82 atoms): 1,079 s on 8 vCPUs (AMD EPYC).", "r²SCAN+rVV10 climbing elastic band in our DFT code, with a search for lower electronic states at its top, 3 runs (82 atoms): 1,909 to 2,111 s each on 16 vCPUs (AMD EPYC).", "single points in our DFT code, with searches for lower electronic states, by r²SCAN+rVV10, rev-vdW-DF2, RPBE, 7 runs (1 to 82 atoms): 37 to 683 s each on 16 vCPUs (AMD EPYC, Intel Xeon 6975P-C).", "HSE06+rVV10 single point in our DFT code, started from r²SCAN+rVV10's, with searches for lower electronic states, 5 runs (1 to 82 atoms): 15 to 53 s each on one H200.", "single points in our DFT code, with searches for lower electronic states, by r²SCAN+rVV10 (81 atoms): 174 s on 16 vCPUs (AMD EPYC).", "r²SCAN+rVV10 relaxation of the solid metal in our DFT code (1 atoms): 9 s on 8 vCPUs (AMD EPYC)."]}